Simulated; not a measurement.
{"formula": "AgZn8", "space_group": "I4/mmm", "property": "optical response and colour of a metal", "method": {"name": "r²SCAN", "program": "dft", "known_error": "In our tests on 21 metals, its reflectance near 633 nm missed the measured one by 4 percentage points in the median, but by 19 to 28 in copper, TiN and AuAl₂, and in an earlier test by 38 in VN."}, "notes": ["The spectrum is that of independent particles, without local fields or spin–orbit coupling. The free electrons' damping isn't calculated, but taken as 0.1 eV. The transitions between bands are smeared by 0.1 eV, and their lifetimes, which would smooth peaks and dips, are left out.", "A reflectance is a flat surface's at normal incidence, and the colour is that of its mirror reflection in daylight. They and ε are means over polarisations. The film is free-standing and has that mean ε, and the sunlight is AM1.5G. The sphere is far smaller than the wavelength, and a value for a range is a mean over photon energy.", "The lowest plasmon is taken as the first energy at which ε₁ rises through zero with an ε₂ under 2, or under 5 if that zero is sharp. The strongest peak of energy loss can lie far higher. Over 8 eV ε₁ often grazes zero, so the plasmon can be many eV wide, and another zero could have counted. Its energy hasn't been tested against measurement."], "values": {"unscreened_plasma_energy_of_free_electrons_eV": 9.44, "least_unscreened_plasma_energy_over_polarisations_eV": 9.13, "polarisation_of_plasmon_and_onset": "none, as they are those of the mean ε", "lowest_plasmon_eV": 11.53, "interband_onset_eV": null, "reflectance_percent": {"450 nm": 81, "550 nm": 89, "633 nm": 90, "650 nm": 90}, "permittivity_at_633_nm": {"ε1": -34, "ε2": 12}, "interband_ε2": {"0.5 eV": 136, "0.75 eV": 94, "1 eV": 56, "1.25 eV": 29, "1.5 eV": 18, "2 eV": 10, "3 eV": 8.3, "5 eV": 2.1}, "plasmonic_quality_−ε1/ε2_at_633_nm": 2.9, "colour_CIELAB": {"L*": 95, "a*": -2, "b*": 6, "C*": 6}, "sunlight_absorbed_by_an_opaque_piece_percent": 11, "daylight_through_a_10_nm_film_percent": 21, "width_of_hyperbolic_range_eV": 0.0, "absorption_of_a_small_sphere_in_water_um2_per_um3": {"400 to 700 nm": 8.7, "700 to 1350 nm": 0.77}, "mean_interband_ε2_from_800_to_2500_nm": 61}, "structure": {"cell": {"a": 8.22, "c": 3.869}, "sites": [["Ag", "2a", 0, 0, 0], ["Zn", "8h", 0.3292, 0.3292, 0], ["Zn", "8i", 0.3372, 0, 0]], "relaxed_in": "r²SCAN", "starting_structure": "a calculated one from the Alexandria database"}, "ground_state": {"method": "r²SCAN", "program": "dft", "energy_above_hull_meV_per_atom": 45, "magnetic_order": "none"}, "notes_on_the_results": {"notes": ["The free electrons' plasma energy is 9.44 eV (9.1 across c and 10.0 along c). With the transitions between bands, the lowest plasmon lies at 11.53 eV, where the mean ε₁ rises through zero and ε₂, with the free electrons' part, is 0.99.", "Up to 8 eV, the mean ε₂ of the transitions between bands has a local peak of 9.4 at 3.3 eV. It is already over 1 at 0.3 eV, the lowest energy that is looked at, so no onset is given. A clear window, in which it stays under 1 just above the plasmon, is looked for only where the plasmon lies under 5 eV.", "The absorption of a small sphere of it in water has no strong, clear peak between 0.5 and 5 eV, but rises to 115 μm² per μm³ by 5 eV. The sphere's plasmon needs ε₁ near −3.5 and a small ε₂.", "The remaining notes are on the crystal's structure and ground state.", "Another structure of this formula, one from Alexandria in space group C2/m, lies 5 meV per atom below the crystal."]}, "run_times": {"this_property": ["r²SCAN single point with independent-particle optics (9 atoms, 648 k-points, 101 bands, k·p interpolation between the k-points): 1.9 min on 4 vCPUs (Intel Xeon)."]}}